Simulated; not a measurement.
{"formula": "Na3Mg2CoO6", "space_group": "C2/m", "property": "refractive index and optical absorption", "method": {"name": "r²SCAN+U by independent particles, moved to HSE06's gap, without excitons, local fields, phonons or spin–orbit coupling", "program": "dft", "known_error": "We have no test on magnets, and in our tests on 54 other crystals with direct gaps over 1.2 eV, it missed the refractive index measured below the gap by 3% on average."}, "notes": ["In a magnet one shift for all transitions is crude, and those within an ion's own shell, which colour many such crystals, are missing. Its magnetic order, with its orbitals, has less symmetry than the given structure, and so adds to any difference between polarisations. Domains, or warmth, would average that part out.", "The onsets share the error of HSE06's gap. In our tests on 44 magnetic insulators of 3d metals, HSE06 missed the measured gap, mostly an edge of absorption, by 0.7 eV on average, and was usually too wide.", "The remaining notes are on the crystal's structure and ground state.", "In our tests on oxides, the gap in r²SCAN with a U missed measured ones by 0.5 eV on average, and was about as often too wide as too narrow.", "r²SCAN+U can choose the wrong magnetic order, or give one to a crystal that really has none."], "values": {"refractive_index_at_long_wavelengths": 2.33, "electronic_permittivity": 5.43, "refractive_index_at_589_nm": 2.9, "refractive_index_at_589_nm_by_polarisation": {"perpendicular to the ab plane": 2.46, "at 24° from b": 3.0, "at 24° from a": 3.19}, "birefringence_at_long_wavelengths": 0.3, "birefringence_at_589_nm": 0.735, "abbe_number": null, "onset_of_direct_absorption_at_1_per_μm_eV": 2.17, "onset_above_band_gap_eV": 0.04, "onset_of_direct_absorption_at_10_per_μm_eV": 2.35, "direct_absorption_at_589_nm_per_μm": 0, "efficiency_of_an_ideal_solar_cell_0.5_μm_thick_by_direct_absorption_percent": 18.7}, "structure": {"cell": {"a": 5.155, "b": 8.973, "c": 5.571, "beta": 108.13}, "sites": [["Na", "2a", 0, 0, 0], ["Na", "4g", 0, 0.3323, 0], ["Mg", "4h", 0, 0.1674, 0.5], ["Co", "2d", 0, 0.5, 0.5], ["O", "4i", 0.2629, 0, 0.6952], ["O", "8j", 0.2209, 0.3458, 0.7005]], "relaxed_in": "r²SCAN+U (U = 2.3 eV on Co)", "starting_structure": "a calculated one from the Alexandria database"}, "ground_state": {"method": "r²SCAN+U", "program": "dft", "energy_above_hull_meV_per_atom": 37, "magnetic_order": "antiferromagnetic"}, "notes_on_the_results": {"notes": ["Every transition is moved up by 1.07 eV, which makes the least direct gap 2.17 eV, as in HSE06. The band gap in HSE06 is 2.13 eV, and without phonons nothing is absorbed between the two.", "The transition across r²SCAN+U's least direct gap is weak: its Kane energy 2|p|²/m is 0.16 eV, as a mean over polarisations. That is summed over the 2 transitions within about 0.03 eV of the lowest. No transition at that point up to 3.0 eV higher has a mean Kane energy of 1 eV.", "The polarisations' onsets lie close together: their spread, from where one reaches 1 per μm to where all do, is 0.07 eV.", "Up to 9 eV, the mean ε₂, smoothed by 0.1 eV, has peaks of 8.9 at 3.3 eV and 4.0 at 5.5 eV.", "The mean index rises by 0.5144 from 656 to 486 nm, for an Abbe number of 3.7, which doesn't count, since the crystal absorbs at or near those wavelengths.", "Sunlight (AM1.5G) offers 11.8 mA/cm² above the band gap of 2.13 eV, of which a film 500 nm thick on a mirror, with no reflection at its front, absorbs 11.1. With only the radiative loss of a perfect absorber with that gap, a film's efficiency would be 18.7%."]}, "run_times": {"this_property": ["HSE06 single point with band energies (24 atoms, 32 k-points, bands at 4 k-points, spin-polarised): 1.8 min on 16 vCPUs (Intel Xeon).", "r²SCAN+U single point with independent-particle optics (24 atoms, 168 k-points, 170 bands, k·p interpolation between the k-points, spin-polarised): 2.3 min on 16 vCPUs (Intel Xeon).", "r²SCAN+U single point with independent-particle optics (24 atoms, 168 k-points, 1 k-point for the optics, 40 empty bands, spin-polarised): 1.7 min on 16 vCPUs (Intel Xeon).", "Together these used 93 vCPU-minutes."]}}